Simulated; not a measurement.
{"formula": "CsRb3Au6S5", "space_group": "P31m", "property": "Mössbauer parameters", "of": {"nucleus": "197Au"}, "method": {"name": "r²SCAN+rVV10", "program": "dft", "known_error": "Those of linear gold(I) were 11 to 38% too small, and those of square-planar gold(III) up to 1.9 mm/s off, most of all where the measured one is near zero."}, "notes": ["Spin–orbit coupling is left out, which can move the gradients at and beside Au. In our tests it moved some heavy elements' by next to nothing, and Bi's in Bi₂Se₃ by over half.", "The line was fitted to shifts from −1.47 to +2.45 mm/s, so one outside that range may be further off.", "The remaining notes are on the crystal's structure and ground state.", "The gap in r²SCAN+rVV10 is typically 20 to 30% too narrow, by our tests.", "With spin–orbit coupling a gap in r²SCAN+rVV10 is usually too narrow, so it needn't be nearer the real one than the gap without."], "structure": {"cell": {"a": 9.945, "c": 5.11}, "sites": [["Cs", "1a", 0, 0, 0], ["Rb", "3c", 0.4007, 0, 0.3115], ["Au", "6d", 0.1724, 0.717, 0.7833], ["S", "2b", "1/3", "2/3", 1.0445], ["S", "3c", 0.7445, 0, 0.5152]], "relaxed_in": "r²SCAN+rVV10", "starting_structure": "a calculated one, made by putting other elements into a structure from the Materials Project or the Crystallography Open Database and relaxing it with the learned potential PET-OMat"}, "values": {"sites": {"Au": {"isomer_shift_mm_per_s": null, "quadrupole_splitting_mm_per_s": -5.47, "Vzz_1e21_V_per_m2": -51.5, "asymmetry": 0.08, "Vzz_axis": "towards a neighbouring S"}}}, "ground_state": {"method": "r²SCAN+rVV10", "program": "dft", "energy_above_hull_meV_per_atom": 12, "magnetic_order": "none"}, "notes_on_the_results": {"notes": ["The parameters are for atoms at rest. Velocities are for the γ ray of 77.3 keV. The splitting has the sign of eQVzz, for the ground level's tabulated quadrupole moment Q of +547 mb (Stone, IAEA, INDC(NDS)-0833, 2021).", "At Au the isomer shift comes out as +2.82 mm/s.", "By Löwdin's projections in the DFT code, Au's d orbitals hold 9.69 electrons, and dxy + dx²−y² − (dxz + dyz)/2 − dz² is +0.25, with z along the axis of Vzz. These counts move charge from anions to cations, so they compare only between sites with like neighbours, and to about 0.03 electron. A positive imbalance makes Vzz more positive, but uneven p orbitals, which aren't counted, often outweigh it.", "The isomer shift is against a source in Pt, from the density at the nucleus by a straight line that is fitted to the measured shifts of 12 sites. It misses those by nearly a fifth of their range, so the shift isn't given as a value."]}, "run_times": {"this_property": ["r²SCAN+rVV10 single point with electric field gradients (15 atoms, 128 k-points): 27 s on 4 vCPUs (Intel Xeon).", "r²SCAN+rVV10 single point (15 atoms, 128 k-points): 11 s on 16 vCPUs (AMD EPYC).", "Together these used 4.7 vCPU-minutes."]}}